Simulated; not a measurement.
{"formula": "NaF2", "space_group": "Immm", "property": "magnetocrystalline anisotropy and orbital moments", "method": {"name": "r²SCAN with spin–orbit coupling, by second variation with a local stand-in for r²SCAN's exchange–correlation kernel in the spins' response", "program": "dft", "known_error": "Our tests hardly cover such a crystal, and so don't give its error."}, "notes": ["In the calculated order, spins are parallel out to 1.95 Å, and opposed in all of the F–F pairs at 2.34 Å and in half at 2.97 Å. The real crystal's pattern can be another.", "Orbital moments are means over a site's atoms, within atomic spheres, in second variation, and positive where parallel to the atom's spin.", "The finest k-mesh has 1,176 points, with 54 empty bands and a smearing of 0.05 eV.", "The anisotropy is for 0 K, and includes the dipolar energy. We haven't tested the orbital moments against measurements.", "The remaining notes are on the crystal's structure and ground state.", "Where the moments lie on non-metals, the gap in r²SCAN can be far narrower than a hybrid functional's.", "r²SCAN can choose the wrong magnetic order, or give one to a crystal that really has none."], "caution": "Some of these results are doubtful; see the notes after them.", "structure": {"cell": {"a": 4.095, "b": 4.295, "c": 4.296}, "sites": [["Na", "2a", 0, 0, 0], ["F", "4h", 0, 0.2272, 0.5]], "relaxed_in": "r²SCAN", "starting_structure": "a calculated one from the Alexandria database"}, "values": {"anisotropy_constant_MJ_per_m3": 0.041, "anisotropy_energy_meV_per_magnetic_atom": 0.0048, "easy_axis": "[0 1 0.20]", "hard_axis": "[0 −0.20 1]", "direction_is_clear_of_the_known_error": false, "orbital_moments_μB": {"spins along [0 1 0.20]": {"F": 0.0}, "spins along a": {"F": 0.004}}}, "ground_state": {"method": "r²SCAN", "program": "dft", "energy_above_hull_meV_per_atom": 6, "magnetic_order": "antiferromagnetic"}, "notes_on_the_results": {"notes": ["These values may be far off, even in sign, since it is an insulator in which F's moment isn't that of a d shell.", "Spin–orbit coupling is added to the collinear state by second variation. In r²SCAN the spin moments within atomic spheres are F ±0.43 μB. Without spin–orbit coupling, and on a rough k-mesh, the gap is about 2.3 eV.", "The easiest direction comes out as [0 1 0.20]. Spins along a cost 0.0048 meV per magnetic atom more, and along [0 −0.20 1], the hardest, 0.0057. The barrier between the first two is K = 0.041 MJ/m³. K is less than semilocal functionals usually miss by in an insulator, so which direction is easier isn't settled.", "In meV per magnetic atom, the energy along a less that along [0 1 0.20] is made of +0.0042 from spin–orbit coupling in second variation and +0.0007 from the dipolar fields of every atom's moment, an anion's too (without a sample's shape). Half the change in each element's spin–orbit energy is Na +0.0000, F +0.0042. That splits what two elements cause together equally between them, and would add up to the first part if second order were exact.", "The remaining notes are on the crystal's structure and ground state.", "The crystal's relaxation began in space group C2/m with 3 atoms in the primitive cell, and ended within 0.03 Å of the higher symmetry of space group Immm."]}, "run_times": {"this_property": ["r²SCAN single point with force-theorem magnetic anisotropy (6 atoms, 147 k-points, spin-polarised): 17 s on 4 vCPUs (Intel Xeon).", "r²SCAN single point with force-theorem magnetic anisotropy (6 atoms, 147 k-points, 1,176-point k-mesh for the non-self-consistent bands, spin-polarised): 28 s on 16 vCPUs (Intel Xeon).", "pymatgen, Ewald sums of magnetic dipoles: 1 s on 4 vCPUs (AMD EPYC).", "Together these used 8.7 vCPU-minutes."]}}